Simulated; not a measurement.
{"formula": "C8H20Br2CoN4O4", "space_group": "P2_1/c", "property": "magnetic ground state among collinear orders", "method": {"name": "r²SCAN+rVV10", "program": "dft", "known_error": "On insulators without a U in our tests, it told rightly whether a magnet has a net moment or is an antiferromagnet in 124 of 135, missed measured ordered moments by 0.4 μB on average, and gave an order to 9 of 22 that really have none. Its competing phases and elements may have used any of our builds. Put on one zero, their energies agreed within 0.13 meV per atom in nine of ten, but about one magnetic run in fifty ended in another state."}, "notes": ["The moments are spins alone, and a site's is that within a sphere whose radius is about 0.4 of its atom's shortest bond.", "Without a U, the gap in r²SCAN+rVV10 of a compound with moments on an open d shell can be several times too narrow."], "caution": "Some of these results are doubtful; see the notes after them.", "values": {"magnetic_order": "antiferromagnetic", "kind_of_order_is_decided_in_this_method": false, "net_moment_μB_per_formula_unit": 0.0, "site_moments_μB": {"Co": [2.53, -2.53], "Br": [0.03, -0.03]}, "list_of_orders": [{"order": "spins opposed in half of the Co–Co pairs at 7.41 Å and all at 7.53 Å", "energy_meV_per_magnetic_atom": -0.1}, {"order": "spins opposed in half of the Co–Co pairs at 7.41 Å and none at 7.53 Å", "energy_meV_per_magnetic_atom": -0.1}, {"order": "spins opposed in all of the Co–Co pairs at 7.41 Å and all at 7.53 Å", "energy_meV_per_magnetic_atom": -0.1}, {"order": "the ground state's order (spins opposed in all of the Co–Co pairs at 7.41 Å and none at 7.53 Å)", "energy_meV_per_magnetic_atom": -0.1}, {"order": "parallel spins", "energy_meV_per_magnetic_atom": 0}]}, "structure": {"cell": {"a": 7.534, "b": 11.943, "c": 8.761, "beta": 89.95}, "sites": [["N", "4e", 0.1144, 0.1637, 0.0097], ["N", "4e", 0.2118, 0.5645, 0.3675], ["H", "4e", 0.0568, 0.7031, 0.6356], ["H", "4e", 0.0773, 0.5843, 0.1743], ["H", "4e", 0.2855, 0.1366, 0.493], ["H", "4e", 0.3098, 0.1408, 0.1584], ["H", "4e", 0.3257, 0.6517, 0.0221], ["H", "4e", 0.1738, 0.1339, 0.6675], ["H", "4e", 0.3609, 0.5607, 0.5386], ["H", "4e", 0.4225, 0.7037, 0.1936], ["H", "4e", 0.4056, 0.1623, 0.6657], ["H", "4e", 0.4651, 0.5652, 0.137], ["Co", "2a", 0, 0, 0], ["C", "4e", 0.207, 0.5921, 0.2266], ["C", "4e", 0.2386, 0.2033, 0.0931], ["C", "4e", 0.281, 0.176, 0.6055], ["C", "4e", 0.3631, 0.6306, 0.1384], ["O", "4e", 0.0247, 0.2465, 0.9296], ["O", "4e", 0.381, 0.5722, 0.4288], ["Br", "4e", 0.1877, 0.562, 0.7456]], "relaxed_in": "r²SCAN+rVV10", "starting_structure": "a measured one from the Crystallography Open Database"}, "ground_state": {"method": "r²SCAN+rVV10", "program": "dft", "energy_above_hull_meV_per_atom": 336}, "notes_on_the_results": {"notes": ["By their coarse meshes of k-points, the list's energies can be several meV off.", "The crystal's relaxation moved far from the starting structure.", "Its volume ends 7% smaller than in the measured structure from which it began. The calculation leaves out thermal and zero-point expansion.", "The magnetic order is undecided, since the lowest states are too close to rank with confidence. One of them has a net moment of 3.0 μB per formula unit, and the values are for another. Spins are opposed in all of the Co–Co pairs at 7.41 Å and in none at 7.53 Å. The spins form alternating (010) layers, 6.0 Å apart. With its spins parallel, the net moment is 3.00 μB per formula unit, which counts the spin outside the spheres too. The spins lie 7.4 Å or more apart and hardly couple, so they would be paramagnetic at all but the lowest temperatures.", "This is the lowest state found from 12 collinear starts. The list's distances and energies, per Co, are from rougher runs with fewer k-points, on the structure relaxed from parallel spins. With the full k-points, and relaxed only where that promised a gain, this state lies 0.1 meV per Co below parallel spins. Relaxing this order promised next to no gain, so its structure is the one to which the parallel start relaxed. The list leaves out further states, from 0.0 up."]}}